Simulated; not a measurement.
{"formula": "Np2O5", "space_group": "P2/c", "property": "Bader charges", "method": {"name": "r²SCAN+U (U = 1 eV on Np), with Bader's analysis of the density", "program": "our DFT code", "known_error": "In our tests on over 100 crystals, our DFT code's and VASP's mean charges of an element differed by 0.01 e in the median, and by about 0.3 e at most, in perchlorates, where our DFT code's match a calculation with all the electrons."}, "notes": ["Sites are numbered by element in the order of the structure's list, and are given only where an element's atoms differ by 0.05 e or more.", "A Bader charge is not an oxidation state: in a salt it's usually smaller, and in an alloy it also counts how the atoms share the space.", "Our own script averages the atoms' charges, and gives any maximum of the density on a bond between two like atoms of a non-metal or metalloid to those atoms.", "The values leave out spin–orbit coupling.", "The remaining notes are on the crystal's structure and ground state.", "The ground state's moments on neptunium are the spins alone, without the orbital moments that spin–orbit coupling brings. The real moments on neptunium, and their order, may be quite different, or they may vanish.", "With spin–orbit coupling a gap in r²SCAN+U is usually too narrow, so it needn't be nearer the real one than the gap without.", "r²SCAN+U can choose the wrong magnetic order, or give one to a crystal that really has none."], "caution": "The crystal's structure or ground state is in some doubt; see the notes after the results.", "values": {"mean_charges_e": {"Np": 2.74, "O": -1.1}, "charges_of_unlike_sites_e": {"O1": -1.18, "O2": -1.19, "O3": -1.03, "O4": -1.11, "O5": -1.12, "O6": -1.03}, "mean_basin_volumes_Å3": {"Np": 15.9, "O": 16.4}}, "structure": {"cell": {"a": 8.179, "b": 6.624, "c": 9.361, "beta": 116.16}, "sites": [["Np", "2e", 0, 0.2086, 0.25], ["Np", "2f", 0.5, 0.2915, 0.25], ["Np", "4g", 0.2498, 0.2499, 0.7498], ["O", "2e", 0, 0.8502, 0.25], ["O", "2f", 0.5, 0.6505, 0.25], ["O", "4g", 0.1113, 0.2136, 0.4723], ["O", "4g", 0.2078, 0.4565, 0.2406], ["O", "4g", 0.2922, 0.0439, 0.259], ["O", "4g", 0.3832, 0.2861, 0.0277]], "relaxed_in": "r²SCAN+U (U = 1 eV on Np)", "starting_structure": "a measured one from the Crystallography Open Database"}, "ground_state": {"method": "r²SCAN+U", "program": "our DFT code", "energy_above_hull_meV_per_atom": 0, "magnetic_order": "ferromagnetic", "kind_of_order_is_decided_in_this_method": false}, "notes_on_the_results": {"notes": ["The remaining notes are on the crystal's structure and ground state.", "The crystal's structure is within 0.1 Å of space group C2/c.", "The magnetic order is undecided, since the lowest states are too close to rank with confidence."]}, "run_times": {"this_property": ["Our DFT code, r²SCAN+U single point with Bader charges (28 atoms, 120 k-points, spin-polarised): 1.8 min on 16 vCPUs (AMD EPYC)."]}}